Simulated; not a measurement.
{"formula": "PrPtSb", "space_group": "P6_3mc", "property": "Bader charges", "method": {"name": "r²SCAN, with Bader's analysis of the density", "program": "our DFT code", "known_error": "In our tests on ten compounds of lanthanides with 4f in the core, our DFT code's charge on the lanthanide was 0.03 to 0.08 e higher than VASP's, and no other element's differed by more."}, "notes": ["A Bader charge is not an oxidation state: in a salt it's usually smaller, and in an alloy it also counts how the atoms share the space.", "Our own script averages the atoms' charges, and gives any maximum of the density on a bond between two like atoms of a non-metal or metalloid to those atoms.", "Electrons between the atoms, as in an electride, count as an atom's unless the density has a maximum there.", "The values leave out spin–orbit coupling.", "The remaining notes are on the crystal's structure and ground state.", "A real form can lie above another if it is made at high pressure or temperature. DFT can also misrank two forms, as r²SCAN puts rutile above anatase, and hcp Co above bcc.", "Pr is calculated as trivalent, with its 4f electrons held in the core, so their moment and levels are left out. Its PAW file is pslibrary's, regenerated with an added f projector that was set by agreement with VASP.", "The ground state's values with spin–orbit coupling are our DFT code's without it, plus the changes that VASP finds in r²SCAN, since our DFT code can't add it with our PAW files that hold 4f electrons in the core."], "structure": {"cell": {"a": 4.549, "c": 8.32}, "sites": [["Pr", "2a", 0, 0, 0], ["Pt", "2b", "1/3", "2/3", 0.2167], ["Sb", "2b", "1/3", "2/3", 0.7588]], "relaxed_in": "r²SCAN", "starting_structure": "a calculated one from the Materials Project"}, "values": {"mean_charges_e": {"Pr": 1.68, "Pt": -1.32, "Sb": -0.36}, "mean_basin_volumes_Å3": {"Pr": 20.8, "Pt": 27.1, "Sb": 26.7}}, "ground_state": {"method": "r²SCAN", "program": "our DFT code", "energy_above_hull_meV_per_atom": 11, "magnetic_order_without_4f_moments": "none"}, "notes_on_the_results": {"notes": ["The remaining notes are on the crystal's structure and ground state.", "The crystal lies 11 meV per atom above another structure of this formula, one built by analogy with a form of GdPtSb, in space group F-43m."]}, "run_times": {"this_property": ["Our DFT code, r²SCAN single point with Bader charges (6 atoms, 726 k-points): 22 s on 4 vCPUs (AMD EPYC)."]}}